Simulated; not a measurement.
{"formula": "Y3Al5O12", "space_group": "Ia-3d", "property": "Seebeck coefficient against doping and temperature", "of": {"carriers": "holes"}, "method": {"name": "Boltzmann equation at a constant relaxation time, on HSE06's bands without spin–orbit coupling, as our own script fitted them to its levels and r²SCAN's", "program": "The DFT code and BoltzTraP2 26.3.1", "known_error": "In our only tests with gaps over 1 eV in r²SCAN, on three oxides and TiCoSb, whose gaps reach 2.2 eV, it fell short of all 14 measured coefficients, typically by a third. Those tests were with spin–orbit coupling."}, "notes": ["BoltzTraP2 interpolated the bands from 19 k-points that symmetry leaves distinct, and misses further points near the edges by about 4 meV.", "Each mass is that of one parabolic band with as many holes and the same conductivity or Seebeck coefficient.", "While one sign of carrier conducts, the coefficient depends on how the relaxation time changes with energy, and not on its length. The second set of values has scattering in proportion to the density of states, which in doped crystals missed measurements by more, nearly always falling short, and sometimes had the wrong sign.", "Doping only moves the Fermi level in the static crystal's bands, which is crude at 10²¹ per cm³. Phonon drag and polarons are left out, and whether the crystal can be so doped or so heated isn't calculated.", "The remaining notes are on the crystal's structure and ground state.", "The gap in r²SCAN is typically 20 to 30% too narrow, by our tests."], "caution": "Some of these results are doubtful; see the notes after them.", "structure": {"cell": {"a": 12.01}, "sites": [["Y", "24c", 0.125, 0, 0.25], ["Al", "16a", 0, 0, 0], ["Al", "24d", 0.375, 0, 0.25], ["O", "96h", 0.0307, 0.0504, 0.6489]], "relaxed_in": "r²SCAN", "starting_structure": "a measured one from the Crystallography Open Database"}, "values": {"net_doping_per_cm3": [1e+18, 1e+19, 1e+20, 1e+21], "seebeck_coefficient_microvolt_per_K": {"300 K": [680, 482, 287, 110], "600 K": [771, 573, 375, 184], "900 K": [825, 626, 428, 233]}, "seebeck_coefficient_with_scattering_by_density_of_states_microvolt_per_K": {"300 K": [614, 416, 221, 46], "600 K": [711, 512, 315, 122], "900 K": [768, 570, 372, 176]}, "conductivity_over_relaxation_time_1e18_per_ohm_m_s": {"300 K": [0.009, 0.089, 0.87, 6.6], "600 K": [0.0045, 0.045, 0.44, 3.7], "900 K": [0.0027, 0.027, 0.27, 2.4]}, "fermi_level_below_the_valence_band_top_eV": {"300 K": [-0.15, -0.09, -0.02, 0.05], "600 K": [-0.37, -0.25, -0.13, 0.0], "900 K": [-0.61, -0.43, -0.25, -0.07]}, "conductivity_mass_in_electron_masses": {"300 K": [3.1, 3.2, 3.2, 4.3], "600 K": [6.3, 6.3, 6.4, 7.6], "900 K": [10, 10, 10, 12]}, "seebeck_mass_in_electron_masses": {"300 K": [4.3, 4.3, 4.3, 4.1], "600 K": [4.3, 4.3, 4.3, 4.2], "900 K": [4.3, 4.3, 4.3, 4.3]}, "highest_power_factor_over_relaxation_time_1e10_W_per_m_K2_s": {"300 K": 9.8, "600 K": 13, "900 K": 13}, "doping_at_that_power_factor_per_cm3": {"300 K": 4e+20, "600 K": 9e+20, "900 K": 1e+21}, "seebeck_coefficient_at_that_power_factor_microvolt_per_K": {"300 K": 174, "600 K": 190, "900 K": 233}, "gap_of_these_bands_eV": 6.25}, "ground_state": {"method": "r²SCAN", "program": "dft", "energy_above_hull_meV_per_atom": 0, "magnetic_order": "none"}, "notes_on_the_results": {"notes": ["The bands are r²SCAN's, corrected by a fit to HSE06's own levels at 19 k-points. Near the edges the fit misses a point that is left out of it by about 2 meV, on average.", "The bands have a gap of 6.26 eV, against a gap of 5.10 eV in r²SCAN.", "Within 0.3 eV of their top, the valence bands have maxima at Γ (one valley, shared by 3 bands), at Γ (one valley, shared by 3 bands, 0.13 eV lower), at P (2 valleys, 0.14 eV lower), at H (one valley, 0.15 eV lower) and further off at other points. Valleys with a barrier of under 15 meV between them count as one.", "These bands leave out spin–orbit coupling, which in so large a cell could need more than the 108 GiB of memory that we gave a run. It would change the coefficient wherever it splits or moves a band's edge, and may well split the holes', which several bands share. In the DFT code's r²SCAN, the bands have a gap of 5.09 eV with it, and a gap of 5.10 eV without.", "The highest power factor is sought among the dopings of 10¹⁷ to 10²¹ per cm³ that give the coefficient the carriers' own sign, and leave the Fermi level within 0.5 eV of the gap. At 900 K it is still rising at one of those limits."]}, "run_times": {"this_property": ["r²SCAN single point with band energies, 3 runs (80 atoms, 3×3×3 k-mesh): from 9 s (bands at 3 k-points) to 40 s (bands at 31 k-points) on 16 vCPUs (AMD EPYC), summing to 63 s.", "Gaussian-process model of a hybrid's correction to the bands, 2 runs: 1 s each on 4 vCPUs (Intel Xeon).", "HSE06 single point with band energies, 3 runs (80 atoms, 2×2×2 k-mesh, light settings): from 2.6 min (bands at 6 k-points) to 3.8 min (bands at 5 k-points) on 32 vCPUs (AMD EPYC), summing to 8.9 min.", "BoltzTraP2, band interpolation and Boltzmann transport (80 atoms, 60 bands, 19 irreducible k-points): 7 s on 4 vCPUs (Intel Xeon).", "BoltzTraP2, band interpolation and search for valleys (80 atoms, 60 bands, 19 irreducible k-points): 2 s on 4 vCPUs (Intel Xeon).", "Together these used 5.0 vCPU-hours."]}}